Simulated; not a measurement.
{"formula": "Ti", "space_group": "P6/mmm", "property": "thermal expansion", "method": {"name": "the quasi-harmonic approximation to first order (Grüneisen's relation), by finite displacements in r²SCAN", "program": "The DFT code for the forces and stresses, with our own scripts for the phonons and their sums", "known_error": "In our test of r²SCAN on 24 metals, mostly elements, the mean coefficient near 300 K was typically 10% from the measured one, and nine in ten were within 27%, while along an axis r²SCAN and PBEsol differed by up to 7 × 10⁻⁶/K in seven metals, and by 17 in a layered one."}, "notes": ["Those differ slightly, which adds to the error of any difference between the runs, and can by itself fail a check.", "The phonons are frozen waves at 6 special wavevectors, in supercells of up to 12 atoms, with the crystal pulled and pushed by up to 0.8%.", "The modes and the stiffness are kept as at 0 K, so above 300 K a real crystal's coefficient usually rises further than these do.", "The full quasi-harmonic approximation, which lets the crystal soften as it swells and here, as a simplification, takes each frequency as a straight line in the strain, is no surer than the first order.", "The listed modes are at the volume of 0 K, and their Grüneisen parameters are for pressure from all sides. A single mode's is less sure than a group's, above all at a low frequency.", "In a metal the axes are much less sure than their mean.", "Left out are defects, melting and other changes of phase, and any anharmonicity beyond the modes' shift with strain.", "The spins are held in their order of 0 K at every temperature, so the change of volume as that order is lost, as in Invar, is left out too, as is their heat capacity.", "In our test the first-order coefficient in plain r²SCAN was 15% too low for Ti, and 11% for Cu.", "Heat's excitation of an ion's low-lying d or f levels isn't calculated, so where such levels are unequally filled the axes can be far off.", "In our test of r²SCAN on magnetic metals, the mean coefficient was 1% too high for Fe, 18% too high for Co, 19% too low for Ni (against values from memory), and 2.4 times the measured one for Cr, which is near its Néel point.", "A mean coefficient is over the directions, and at one temperature unless a range is named. The bulk moduli are Reuss's bound. Those at 0 and 300 K are the static lattice's at those temperatures' volumes, so they have only the softening that comes from swelling. The modes are grouped by frequency, and their Grüneisen parameters are weighted by heat capacity. Those, the thermal pressures and any compliances are at the volume of 0 K with zero-point motion, and the mean coefficient is the thermal pressure over three times the modulus there.", "Wavevectors q are in the reciprocal axes of the conventional cell."], "caution": "The crystal's structure or ground state is in some doubt; see the notes after the results.", "structure": {"cell": {"a": 4.604, "c": 2.802}, "sites": [["Ti", "1a", 0, 0, 0], ["Ti", "2d", "1/3", "2/3", 0.5]], "relaxed_in": "r²SCAN", "starting_structure": "a calculated one from the Materials Project"}, "values": {"mean_linear_expansion_at_300_K_1e-6_per_K": 10.1, "expansion_by_axis_at_300_K_1e-6_per_K": {"a": 13.4, "b": 13.4, "c": 3.4}, "thermal_pressure_by_axis_at_300_K_MPa_per_K": {"a": 2.7, "b": 2.7, "c": 2.8}, "compliances_at_0_K_per_TPa": {"S11 + S12": 7.44, "S13": -2.29, "S33": 5.54}, "mean_linear_expansion_by_temperature_1e-6_per_K": {"100 K": 6.1, "200 K": 9.2, "300 K": 10.1, "400 K": 10.4, "500 K": 10.5, "700 K": 10.6, "1000 K": 10.6, "1300 K": 10.5}, "mean_linear_expansion_from_300_to_1000_K_1e-6_per_K": 10.5, "fully_quasi_harmonic_expansion_at_300_K_1e-6_per_K": 10.5, "electrons_part_of_expansion_1e-6_per_K": -0.1, "mean_gruneisen_parameter_at_300_K": 1.17, "mean_frequency_by_third_of_the_modes_cm-1": {"lowest": 132, "middle": 196, "highest": 247}, "gruneisen_parameter_by_third_of_the_modes": {"lowest": 1.3, "middle": 0.8, "highest": 1.5}, "part_of_mean_expansion_by_third_of_the_modes_1e-6_per_K": {"lowest": 3.9, "middle": 2.3, "highest": 4.0}, "thermal_pressure_at_300_K_MPa_per_K": 2.7, "zero_point_swelling_percent_of_volume": 0.46, "volume_at_300_K_Å3_per_atom": 17.33, "density_at_300_K_g_per_cm3": 4.59, "static_bulk_modulus_GPa": 88, "bulk_modulus_at_0_K_GPa": 89, "bulk_modulus_at_300_K_GPa": 88, "heat_capacity_at_constant_pressure_at_300_K_J_per_K_mol_atoms": 24.0, "specific_heat_at_300_K_J_per_g_K": 0.501, "electrons_part_of_heat_capacity_J_per_K_mol_atoms": 0.6, "calculated_wavevectors": [{"at": "q = (1/4, 0, 0)", "percent_of_zone": 12.5, "modes_as_cm-1_and_gruneisen_parameter": [[72, 0.6], [72, 2.2], [122, 1.9], [144, 2.4], [160, 0.9], [186, 0.24], [202, 0.82], [216, 1.24], [227, 0.92]]}, {"at": "q = (1/4, 1/4, 0)", "percent_of_zone": 12.5, "modes_as_cm-1_and_gruneisen_parameter": [[120, 2.1], [122, 0.6], [144, 2.3], [160, 0.5], [168, 0.1], [192, 1.76], [192, 1.27], [223, 1.56], [225, 1.48]]}, {"at": "q = (1/4, 0, 1/4)", "percent_of_zone": 25.0, "modes_as_cm-1_and_gruneisen_parameter": [[107, 1.5], [125, 2.2], [163, -0.1], [166, 0.5], [210, 1.46], [218, 0.55], [224, 1.05], [230, 1.72], [250, 1.41]]}, {"at": "q = (1/4, 1/4, 1/4)", "percent_of_zone": 25.0, "modes_as_cm-1_and_gruneisen_parameter": [[128, 1.4], [150, 0.8], [162, 0.0], [176, 1.2], [212, 1.69], [226, 1.5], [235, 1.69], [239, 1.41], [253, 1.38]]}, {"at": "q = (1/4, 0, 1/2)", "percent_of_zone": 12.5, "modes_as_cm-1_and_gruneisen_parameter": [[114, 2.0], [148, 1.7], [171, -0.41], [181, -0.52], [232, 0.77], [236, 0.97], [248, 2.6], [277, 0.96], [304, 1.68]]}, {"at": "q = (1/4, 1/4, 1/2)", "percent_of_zone": 12.5, "modes_as_cm-1_and_gruneisen_parameter": [[122, 3.0], [176, 1.39], [183, -0.39], [189, -0.17], [231, 1.61], [237, 2.14], [252, 1.51], [298, 1.39], [304, 1.62]]}]}, "measured": ["The measured bulk modulus is 111 GPa, from the elastic constants, on a polycrystal (quoted by Salloom et al., Scientific Reports, 2021).", "The measured linear thermal expansion is 8.36 × 10⁻⁶/K, at 300 K, by X-ray diffraction, on a polycrystal (Nishiyama et al., arXiv:2609.33302, 2026).", "The measured linear thermal expansion is 8.25 × 10⁻⁶/K, along c, at 300 K, by X-ray diffraction, on a polycrystal (Nishiyama et al., arXiv:2609.33302, 2026).", "The measured linear thermal expansion is 8.44 × 10⁻⁶/K, in the basal plane, at 300 K, by X-ray diffraction, on a polycrystal (Nishiyama et al., arXiv:2609.33302, 2026).", "Measured on Ti (P63/mmc): Grüneisen parameter 1.18.", "Measured on Ti (P63/mmc): Grüneisen parameter 1.2.", "Measured on Ti (P63/mmc): Grüneisen parameter 1.25.", "Measured: bulk modulus 111 GPa (polycrystal, resonant ultrasound).", "Measured on Ti (α, hcp, P63/mmc): density 4.506 g/cm³ (293 K).", "Measured on Ti (P63/mmc): density 4.55 g/cm³ (293 K).", "Measured on Ti (α, hexagonal, P63/mmc): density 4.5 g/cm³.", "Measured on Ti (hcp, P63/mmc): heat capacity 25 J/(mol K) (300 K).", "Measured on Ti (P63/mmc): heat capacity 25 J/(K·mol of atoms) (298.15 K, evaluated compilation).", "Measured on Ti (II): heat capacity 25 J/(mol K), or 25 J/(K·mol of atoms) (298 K).", "Measured: linear thermal expansion coefficient 8.36 10⁻⁶/K (polycrystal, 300 K, X-ray diffraction).", "Measured: linear thermal expansion coefficient 8.44 10⁻⁶/K (polycrystal, in the basal plane, 300 K, X-ray diffraction).", "Measured: linear thermal expansion coefficient 8.25 10⁻⁶/K (polycrystal, along c, 300 K, X-ray diffraction).", "Measured on Ti (P63/mmc): volume 17.66 Å³/atom (diffraction)."], "ground_state": {"method": "r²SCAN", "program": "dft", "energy_above_hull_meV_per_atom": 0, "magnetic_order": "ferrimagnetic", "kind_of_order_is_decided_in_this_method": false}, "notes_on_the_results": {"notes": ["As a check, a set that samples the zone more coarsely (2 special wavevectors, in supercells of up to 18 atoms) gives a mean coefficient of 10.6 × 10⁻⁶/K and a mean Grüneisen parameter of 1.24, both at 300 K. Along an axis the two sets' coefficients differ by up to 0.6 × 10⁻⁶/K. Both sets were chosen by the learned potential PET-OMat, which gives 5.2 × 10⁻⁶/K for the mean coefficient at 300 K, on a structure that the potential relaxed and DFT didn't.", "In the coarser set of wavevectors, the Grüneisen parameters of the groups of modes differ by up to 0.21, and their mean frequencies by up to 7%.", "Modes with a negative Grüneisen parameter cancel 2% of what the rest adds to the mean coefficient. In the coarser set that share is 2%.", "In DFT the crystal has no imaginary mode at the wavevectors that were calculated for these numbers, near the volume that zero-point motion gives it. The electrons are smeared by 0.25 eV, which can hide an instability that comes from states near the Fermi level. The crystal is stable throughout the zone in the learned potential PET-OMat, on a structure that the potential relaxed and DFT didn't.", "A separate calculation of its harmonic spectrum, by frozen waves, found no imaginary mode at its own wavevectors.", "The remaining notes are on the crystal's structure and ground state.", "The magnetic order is undecided, since the lowest states are too close to rank with confidence. DFT often gives a metal weak moments that the real one lacks, so this one's may not be real."]}, "run_times": {"this_property": ["The learned potential PET-OMat, relaxation, and quasi-harmonic phonons in supercells (3-atom unit cell): 67 s on 4 vCPUs (AMD EPYC).", "r²SCAN single point, 16 runs (spin-polarised): from 18 s (3 atoms, 3,380 k-points) to 81 s (6 atoms, 252 k-points) on 4 vCPUs (AMD EPYC), summing to 10 min.", "r²SCAN single point, 48 runs (spin-polarised): from 36 s (12 atoms, 126 k-points) to 1.9 min (18 atoms, 112 k-points) on 16 vCPUs (AMD EPYC), summing to 45 min.", "r²SCAN single point, 16 runs (spin-polarised): from 90 s (12 atoms, 144 k-points) to 4.7 min (18 atoms, 112 k-points) on 16 vCPUs, summing to 37 min.", "r²SCAN single point, 2 runs (6 atoms, 252 k-points, spin-polarised): 3.5 to 3.8 min each on 4 vCPUs (AMD EPYC).", "Together these used 23 vCPU-hours."]}}